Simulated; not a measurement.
{"formula": "PdZn2", "space_group": "Cmcm", "property": "electric field gradients and quadrupole couplings", "method": {"name": "r²SCAN", "program": "our DFT code", "known_error": "In our tests on 74 crystals, 83 quadrupole couplings of various elements lay typically 10% from the measured ones, and within 25% four times in five, though small ones can be far off."}, "notes": ["The gradients are for atoms at rest. Vzz is the tensor's principal value of largest size. A coupling is the size of eQVzz/h, for the isotope's tabulated quadrupole moment Q (Stone, IAEA, INDC(NDS)-0833, 2021). A site's number counts its element's sites in the structure's order.", "The gradient at Pd is what is left of large parts that cancel. In our repeats of gradients over 0.3 × 10²¹ V/m² that passed our other checks, our DFT code's and VASP's sizes differed by over a quarter at 3 of 36 sites of Pd and 12 of 55 of Pt."], "caution": "Some of these results are doubtful; see the notes after them.", "values": {"sites": {"Pd": {"Vzz_1e21_V_per_m2": 3.3, "asymmetry": 0.75, "isotope": "105Pd", "quadrupole_coupling_size_MHz": 52.6, "highest_NQR_line_MHz": 14.5}, "Zn1": {"Vzz_1e21_V_per_m2": 2.96, "asymmetry": 0.26, "Vzz_axis": "along b", "isotope": "67Zn", "quadrupole_coupling_size_MHz": 8.73, "highest_NQR_line_MHz": 2.58}, "Zn2": {"Vzz_1e21_V_per_m2": -2.53, "asymmetry": 0.61, "Vzz_axis": "along b", "isotope": "67Zn", "quadrupole_coupling_size_MHz": 7.46, "highest_NQR_line_MHz": 2.11}}}, "structure": {"cell": {"a": 3.515, "b": 12.197, "c": 3.904}, "sites": [["Pd", "4c", 0, 0.0915, 0.25], ["Zn", "4c", 0, 0.4234, 0.25], ["Zn", "4c", 0, 0.7548, 0.25]], "relaxed_in": "r²SCAN", "starting_structure": "a calculated one from the Open Quantum Materials Database"}, "ground_state": {"method": "r²SCAN", "program": "our DFT code", "energy_above_hull_meV_per_atom": 2, "magnetic_order": "none"}, "notes_on_the_results": {"notes": ["At Pd, a coarser mesh of k-points may change the gradient by up to a quarter, or by 0.04 × 10²¹ V/m² where it is small.", "The remaining notes are on the crystal's structure and ground state.", "The crystal's relaxation moved far from the starting structure."]}, "run_times": {"this_property": ["Our DFT code, r²SCAN single point with electric field gradients (6 atoms, 4,800 k-points): 28 s on 16 vCPUs (Intel Xeon).", "Our DFT code, r²SCAN single point with electric field gradients (6 atoms, 2,160 k-points): 35 s on 4 vCPUs (Intel Xeon).", "Together these used 9.8 vCPU-minutes."]}}